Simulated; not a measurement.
{"formula": "Fe4N", "space_group": "Pm-3m", "property": "magnetic ground state among collinear orders", "method": {"name": "r²SCAN", "program": "dft", "known_error": "On metals of V to Ni other than oxides and halides in our tests, it told rightly whether a magnet has a net moment or is an antiferromagnet in 82 of 96, made strong magnets' net moments 14% too large on average, and gave moments to 13 of 22 that have no magnetic order."}, "notes": ["The moments are spins alone, and a site's is that within a sphere whose radius is about 0.4 of its atom's shortest bond.", "A label such as Fe1 counts that element's sites, in the structure's order.", "Moments that are too large can reverse the polarisation's sign, as they do in iron.", "In our tests r²SCAN made most magnetic metals' net moments too large, a few by over half. A weak moment can be several times too large, and even a large one may not be real."], "caution": "Some of these results are doubtful; see the notes after them.", "values": {"magnetic_order": "ferromagnetic", "kind_of_order_is_decided_in_this_method": true, "net_moment_μB_per_formula_unit": 10.9, "magnetisation_T": 2.33, "site_moments_μB": {"Fe1": 3.12, "Fe2": 2.52, "N": 0.07}, "spin_polarisation_at_fermi_level_percent": -60, "list_of_orders": [{"order": "parallel spins", "energy_meV_per_magnetic_atom": 0}, {"order": "spins opposed in 1/3 of the Fe1–Fe2 pairs at 2.68 Å, 2/3 of the Fe2–Fe2 pairs at 2.68 Å and none of the bridged Fe2–Fe2 pairs at 3.79 Å", "energy_meV_per_magnetic_atom": 121}, {"order": "spins opposed in 1/4 of the Fe1–Fe2 pairs at 2.68 Å, 1/4 of the Fe2–Fe2 pairs at 2.68 Å and half of the bridged Fe2–Fe2 pairs at 3.79 Å", "energy_meV_per_magnetic_atom": 131}, {"order": "spins opposed in half of the Fe1–Fe2 pairs at 2.68 Å, half of the Fe2–Fe2 pairs at 2.68 Å and all of the bridged Fe2–Fe2 pairs at 3.79 Å", "energy_meV_per_magnetic_atom": 217}]}, "measured": ["The measured magnetic order is ferromagnetic, at 10 K, by magnetometry, on an epitaxial film (Paul et al., ACS Omega, 2026).", "The measured net moment is 8.86 μB per formula unit, from magnetisation measurements (quoted by Monachesi et al., arXiv:1307.6667, 2013).", "Another published value of the net moment is 9.2 ± 0.36 μB per formula unit, at 10 K, from the saturation magnetisation, on a film (Dirba et al., Journal of Magnetism and Magnetic Materials, 2015).", "The measured ordered moment of its Fe atoms is 2.98 μB, at the cube corner, the larger of two, by neutron diffraction (quoted by Meinert, arXiv:1601.01522, 2016).", "A real order can be non-collinear, or repeat over a longer distance than any of the few arrangements that are calculated.", "A measured moment includes the orbital part, which a calculation without spin–orbit coupling leaves out.", "An ordered moment that is measured by neutrons includes the orbital part, and in an antiferromagnet is lowered by zero-point fluctuations of the spins, while a calculated one is the spin within a sphere.", "Measured: saturation magnetisation 1.89 T (cubic, 298 K).", "Measured: saturation magnetisation 1.75 T (293 K).", "Measured: saturation magnetisation 1.8 T (γ', 298 K).", "Measured: saturation moment per atom 1.772 μB (powder, magnetization).", "Measured: saturation moment per atom 1.78 μB (cubic, low temperature).", "Measured: saturation moment per atom 1.8 μB (approximate, magnetometer)."], "structure": {"cell": {"a": 3.791}, "sites": [["Fe", "1a", 0, 0, 0], ["Fe", "3c", 0, 0.5, 0.5], ["N", "1b", 0.5, 0.5, 0.5]], "relaxed_in": "r²SCAN", "starting_structure": "a calculated one from the Materials Project"}, "ground_state": {"method": "r²SCAN", "program": "dft", "energy_above_hull_meV_per_atom": 20}, "notes_on_the_results": {"notes": ["By their coarse meshes of k-points, the list's energies can be several meV off.", "The polarisation is averaged over about 0.1 eV, and is negative since it favours the minority spin.", "The pairs that N bridges at over 140° are Fe–N–Fe at 3.79 Å (180°).", "This is the lowest state found from 11 collinear starts. The list's distances and energies, per Fe, are from rougher runs with fewer k-points, on the structure relaxed from parallel spins. With the two compared states relaxed and with the full k-points, the best other state of short period (spins opposed in 2/3 of the Fe1–Fe2 pairs at 2.68 Å, 2/3 of Fe2–Fe2 at 2.68 Å and none of bridged Fe2–Fe2 at 3.79 Å) lies 272 meV per Fe higher. An order that turns over less often, as with two layers up and two down, lies closer to parallel spins, at +105 meV per Fe with the full k-points, but isn't counted as the best other state. The list leaves out further states, from +136 up."]}}